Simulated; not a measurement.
{"material": "amorphous Sb₅₀Te₅₀", "nominal_atomic_percent": {"Sb": 50.0, "Te": 50.0}, "how_its_cells_were_made": "A learned potential (a NEP) cooled 6 melts of about 100 atoms (starting temperature 1200 K) at 0.7 to 2.1 K/ps, under 0.3 GPa, and another, PET-MAD, annealed them. VASP, in r²SCAN+rVV10 without spin, then relaxed each glass's atoms and volume at 0 K. The melts were cooled under a load, which was chosen to bring six trial glasses near their measured densities. So fast a quench leaves more disorder than a real glass has, and the composition may really crystallise or unmix.", "remarks": ["Some of these results are doubtful; see the notes after them."], "cell": "Number 3 of 5. One cell's values scatter about the glass's.", "atoms_in_the_cell": {"Sb": 50, "Te": 50}, "structure": {"method": "A learned potential's quench, last relaxed in r²SCAN+rVV10 by our DFT code.", "cubic_cell_side_angstrom": 15.124, "positions_angstrom": {"Sb": [[10.01, 11.59, 13.71], [3.75, 1.34, 9.52], [2.08, 15.07, 13.52], [9.84, 12.95, 9.11], [4.08, 11.8, 15.11], [7.29, 9.5, 3.32], [11.75, 1.88, 9.97], [10.45, 10.76, 10.94], [1.96, 14.19, 9.55], [5.83, 2.04, 12.68], [5.96, 14.95, 10.73], [9.39, 14.97, 0.31], [11.6, 13.99, 13.7], [10.16, 0.03, 11.46], [11.24, 7.38, 6.48], [0.81, 8.15, 9.23], [5.87, 1.37, 6.91], [14.33, 2.33, 11.26], [10.87, 5.2, 0.9], [4.6, 7.81, 0.36], [8.13, 4.07, 10.14], [12.34, 10.66, 4.25], [10.73, 8.12, 0.85], [8.46, 5.25, 14.37], [12.06, 14.86, 3.71], [2.01, 5.21, 13.84], [1.38, 0.34, 5.22], [4.64, 12.64, 3.93], [0.44, 12.08, 2.11], [13.27, 9.88, 8.18], [5.34, 6.84, 11.02], [13.29, 6.11, 11.61], [12.95, 2.92, 6.35], [13.71, 9.95, 13.4], [8.64, 13.45, 5.52], [8.85, 2.39, 3.64], [1.93, 3.49, 7.83], [9.35, 5.19, 3.31], [4.59, 1.95, 1.79], [8.99, 4.96, 7.49], [2.26, 3.63, 1.16], [6.63, 6.99, 5.03], [7.04, 10.14, 12.17], [0.11, 11.93, 7.52], [11.84, 5.16, 4.76], [2.57, 7.15, 3.84], [0.94, 4.69, 4.03], [13.18, 2.67, 13.87], [3.98, 10.71, 7.55], [13.77, 8.55, 5.69]], "Te": [[14.91, 14.77, 11.78], [5.06, 5.62, 13.63], [5.39, 4.41, 9.53], [9.96, 12.86, 3.12], [7.13, 3.54, 1.19], [13.37, 13.74, 1.34], [10.78, 10.9, 7.23], [4.36, 9.69, 13.08], [6.45, 14.99, 4.41], [10.01, 8.66, 3.7], [6.47, 12.58, 1.81], [11.17, 4.23, 12.07], [11.61, 8.02, 12.91], [0.39, 1.59, 0.41], [14.28, 1.92, 3.99], [2.76, 14.63, 2.63], [2.85, 2.41, 12.04], [0.17, 1.24, 7.96], [11.76, 5.8, 8.79], [6.77, 10.9, 9.56], [3.82, 13.59, 7.28], [7.96, 1.15, 8.8], [15.08, 5.31, 6.67], [12.35, 14.31, 8.85], [14.18, 5.29, 14.31], [7.67, 7.45, 7.69], [7.46, 12.73, 13.37], [8.85, 1.75, 13.36], [3.17, 2.62, 5.3], [5.19, 0.24, 14.77], [1.67, 10.23, 5.9], [3.33, 10.27, 2.24], [2.11, 5.86, 10.18], [4.6, 5.71, 2.55], [2.39, 10.4, 9.86], [6.8, 3.77, 5.7], [4.11, 7.24, 6.24], [0.54, 8.31, 12.1], [10.41, 1.36, 5.91], [11.06, 1.68, 1.71], [8.2, 6.81, 11.18], [14.13, 12.95, 5.1], [13.76, 5.96, 2.85], [1.75, 7.56, 0.33], [3.66, 13.21, 11.72], [7.05, 11.02, 5.66], [13.89, 9.72, 2.02], [1.13, 12.12, 14.44], [7.96, 7.91, 0.2], [13.07, 11.73, 11.27]]}}, "density": {"method": "The volume that VASP's r²SCAN+rVV10 gave after the learned potential's quench.", "known_error": "It was about 4% under the measured density in 32 chalcogenide glasses and films.", "g_per_cm3": 5.99}, "thermal_conductivity": {"method": "Calculated by the harmonic theory of Allen and Feldman, in r²SCAN+rVV10 without spin, by our plane-wave PAW DFT code. That relaxed the cell's atoms again at its volume, to 0.003 eV/Å, and found its force constants by perturbation theory, at 300 eV and Γ. They were interpolated to 4×4×4 wavevectors. The long-ranged forces of the Born charges are left out in this cell, where the filled and empty levels at that k-point, which may be a defect's, lie within 0.5 eV, and the levels there are smeared by 0.05 eV. A mode's diffusivity sums its couplings to the others by the heat flux, and we gave that sum's delta function a Gaussian's standard deviation of 0.26 meV, which is four spacings of the lower half of the modes. The modes have Bose–Einstein statistics, and the structure is frozen at every temperature. Anharmonicity, the long free paths of sound waves, any electrons' heat and a film's interfaces are left out.", "known_error": "It usually reads low, and it failed its check on changes. For about 35 chalcogenide glasses and films at room temperature, it gave a median of about 0.75 of the measured value, and 0.6 to 1.15 for eight in ten. Most bulk selenides read about 0.7, as did Ge₂Sb₂Te₅, the best-measured film, while one laboratory's films and two Te-rich glasses mostly read high. It followed the changes among bulk Ge–Ga–Se glasses, but among like tellurides it did worse than assuming none. Other temperatures are unchecked, and many such glasses soften or crystallise below 600 K.", "at_300_k_w_per_m_k": 0.165, "along_x_y_and_z_at_300_k_w_per_m_k": [0.177, 0.157, 0.16], "by_temperature_w_per_m_k": {"100 K": 0.155, "150 K": 0.161, "200 K": 0.163, "250 K": 0.164, "300 K": 0.165, "400 K": 0.165, "500 K": 0.166, "600 K": 0.166}}, "notes_on_the_results": {"remarks": ["3 of the 6 melts showed Bragg peaks at first, and ended amorphous only when cooled again, faster.", "1 of the 6 melts ended with crystallites or stacked layers, and is left out."]}, "run_times": ["r²SCAN+rVV10 relaxation, perturbation theory and Allen–Feldman sums in our DFT code (100 atoms): 3,820 s on 16 vCPUs (AMD EPYC)."]}